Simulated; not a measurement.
{"material": "amorphous Ge₂₃Te₇₇", "nominal_atomic_percent": {"Ge": 23.0, "Te": 77.0}, "how_its_cells_were_made": "A learned potential (a NEP) cooled 6 melts of about 100 atoms (starting temperature 1200 K) at 0.7 K/ps, under 0.3 GPa, and another, PET-MAD, annealed them. VASP, in r²SCAN+rVV10 without spin, then relaxed each glass's atoms and volume at 0 K. The melts were cooled under a load, which was chosen to bring six trial glasses near their measured densities. So fast a quench leaves more disorder than a real glass has, and the composition may really crystallise or unmix.", "cell": "Number 4 of 6. One cell's values scatter about the glass's.", "atoms_in_the_cell": {"Ge": 23, "Te": 77}, "structure": {"method": "A learned potential's quench, last relaxed in r²SCAN+rVV10 by our DFT code.", "cubic_cell_side_angstrom": 15.31, "positions_angstrom": {"Ge": [[10.15, 6.91, 14.93], [1.26, 6.82, 6.44], [6.53, 3.41, 5.24], [2.61, 11.4, 12.36], [0.65, 6.56, 14.81], [3.83, 4.84, 0.22], [7.37, 12.27, 12.7], [1.47, 5.62, 3.2], [6.19, 2.27, 1.62], [5.25, 11.65, 3.2], [10.67, 5.09, 5.19], [5.16, 4.2, 12.28], [2.96, 12.14, 8.65], [3.21, 3.87, 8.55], [11.13, 10.29, 14.92], [6.67, 13.61, 10.65], [13.64, 4.51, 0.72], [14.11, 11.76, 13.33], [5.53, 12.23, 14.45], [7.35, 10.64, 6.54], [0.6, 10.73, 5.89], [5.03, 1.83, 13.03], [9.69, 3.83, 1.62]], "Te": [[8.27, 2.28, 0.1], [3.64, 0.16, 3.54], [14.73, 14.21, 12.14], [8.66, 6.13, 12.8], [13.34, 13.59, 4.85], [7.09, 0.7, 11.89], [5.98, 12.62, 5.52], [0.76, 5.1, 8.28], [5.53, 6.19, 13.86], [11.33, 4.22, 14.81], [10.09, 2.81, 4.02], [13.3, 10.96, 5.93], [4.62, 6.14, 8.98], [4.21, 1.36, 0.17], [0.3, 4.01, 14.3], [13.56, 3.15, 2.93], [12.17, 10.61, 2.01], [2.76, 11.9, 2.5], [0.97, 11.76, 10.37], [6.69, 1.06, 3.87], [6.09, 9.17, 2.91], [12.55, 9.23, 10.79], [0.96, 15.01, 2.79], [10.75, 14.29, 5.3], [8.58, 9.68, 15.18], [2.73, 1.41, 11.92], [3.67, 0.6, 6.3], [12.66, 4.76, 6.86], [0.55, 1.6, 6.34], [6.49, 4.46, 10.06], [12.43, 15.27, 8.44], [0.61, 0.6, 8.95], [11.02, 6.94, 3.36], [10.0, 10.76, 6.69], [9.67, 10.63, 3.21], [7.02, 1.71, 7.32], [3.41, 6.44, 4.96], [10.8, 7.71, 9.23], [14.81, 2.58, 10.47], [8.73, 5.6, 6.95], [14.73, 12.51, 0.5], [0.95, 2.55, 2.96], [1.13, 10.1, 14.12], [8.53, 6.17, 2.2], [13.7, 0.79, 13.96], [14.91, 7.13, 4.45], [13.87, 7.14, 0.98], [2.59, 4.2, 11.63], [4.32, 14.16, 9.59], [9.18, 13.97, 13.58], [12.34, 8.34, 13.5], [5.59, 4.76, 2.29], [4.78, 9.76, 14.71], [12.88, 14.52, 0.76], [8.58, 14.12, 8.88], [9.41, 3.06, 7.86], [13.14, 5.03, 12.16], [3.77, 3.5, 5.76], [3.32, 13.51, 13.74], [6.45, 13.19, 1.39], [9.39, 13.39, 3.06], [12.66, 13.12, 10.22], [0.9, 9.03, 7.84], [11.28, 12.2, 13.14], [0.83, 7.86, 12.55], [8.26, 9.78, 12.46], [12.0, 1.95, 10.19], [1.47, 9.69, 3.61], [6.55, 8.38, 5.5], [1.78, 13.0, 6.47], [13.12, 2.11, 6.09], [2.61, 7.16, 1.16], [6.67, 10.44, 9.04], [10.05, 11.8, 9.33], [10.68, 5.42, 10.84], [4.53, 9.7, 11.93], [4.01, 9.73, 8.49]]}}, "density": {"method": "The volume that VASP's r²SCAN+rVV10 gave after the learned potential's quench.", "known_error": "It was about 4% under the measured density in 32 chalcogenide glasses and films.", "g_per_cm3": 5.32}, "thermal_conductivity": {"method": "Calculated by the harmonic theory of Allen and Feldman, in r²SCAN+rVV10 without spin, by our plane-wave PAW DFT code. That relaxed the cell's atoms again at its volume, to 0.003 eV/Å, and found its force constants by perturbation theory, at 300 eV and Γ. They were interpolated to 4×4×4 wavevectors, with the long-ranged forces of the Born charges. A mode's diffusivity sums its couplings to the others by the heat flux, and we gave that sum's delta function a Gaussian's standard deviation of 0.27 meV, which is four spacings of the lower half of the modes. The modes have Bose–Einstein statistics, and the structure is frozen at every temperature. Anharmonicity, the long free paths of sound waves, any electrons' heat and a film's interfaces are left out.", "known_error": "It usually reads low, and it failed its check on changes. For about 35 chalcogenide glasses and films at room temperature, it gave a median of about 0.75 of the measured value, and 0.6 to 1.15 for eight in ten. Most bulk selenides read about 0.7, as did Ge₂Sb₂Te₅, the best-measured film, while one laboratory's films and two Te-rich glasses mostly read high. It followed the changes among bulk Ge–Ga–Se glasses, but among like tellurides it did worse than assuming none. Other temperatures are unchecked, and many such glasses soften or crystallise below 600 K.", "at_300_k_w_per_m_k": 0.114, "along_x_y_and_z_at_300_k_w_per_m_k": [0.131, 0.0933, 0.117], "by_temperature_w_per_m_k": {"100 K": 0.108, "150 K": 0.111, "200 K": 0.113, "250 K": 0.113, "300 K": 0.114, "400 K": 0.114, "500 K": 0.114, "600 K": 0.114}}, "dielectric_response": {"method": "Perturbation theory in r²SCAN+rVV10 by our DFT code, on one shifted k-point, with the ions' part from the harmonic modes at Γ. One soft mode can dominate that part in a cell.", "known_error": "These weren't checked against measurements, and defect levels in a quenched cell's gap can inflate them. In 99 chalcogenide cells the electronic constant was a median 6% above that of a method in VASP, and the static one 9%. In this cell, the program warned that the k-points may be too few for this response.", "electronic_dielectric_constant": 15.9, "static_dielectric_constant": 27.7, "mean_born_charges_e": {"Ge": 2.01, "Te": -0.6}}, "run_times": ["r²SCAN+rVV10 relaxation, perturbation theory with a field and Allen–Feldman sums in our DFT code (100 atoms): 3,801 s on 16 vCPUs (AMD EPYC)."]}